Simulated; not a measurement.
{"formula": "C16H12MnN2O4", "space_group": "P-1", "property": "refractive index and optical absorption", "method": {"name": "r²SCAN+rVV10 by independent particles, moved to HSE06's gap, without excitons, local fields, phonons or spin–orbit coupling", "program": "dft", "known_error": "We have no test on magnets, and in our tests on 54 other crystals with direct gaps over 1.2 eV, it missed the refractive index measured below the gap by 3% on average."}, "notes": ["The onsets share the error of HSE06's gap. In our tests on eight chalcogenides of divalent manganese, HSE06 missed the measured gap by 0.3 eV on average, and was about 1 eV too narrow in the one oxide.", "The remaining notes are on the crystal's structure and ground state.", "Without a U, the gap in r²SCAN+rVV10 of a compound with moments on an open d shell can be several times too narrow.", "r²SCAN+rVV10 can choose the wrong magnetic order, or give one to a crystal that really has none."], "caution": "Some of these results are doubtful; see the notes after them.", "values": {"refractive_index_at_long_wavelengths": 1.85, "electronic_permittivity": 3.41, "refractive_index_at_589_nm": 1.92, "refractive_index_at_589_nm_by_polarisation": {"at 43° from b": 1.62, "at 25° from a": 1.91, "at 16° from c": 2.2}, "birefringence_at_long_wavelengths": 0.487, "birefringence_at_589_nm": 0.576, "abbe_number": null, "onset_of_direct_absorption_at_1_per_μm_eV": 2.7, "onset_above_band_gap_eV": 0.04, "onset_of_direct_absorption_at_10_per_μm_eV": 3.1, "direct_absorption_at_589_nm_per_μm": 0, "efficiency_of_an_ideal_solar_cell_0.5_μm_thick_by_direct_absorption_percent": 8.0}, "structure": {"cell": {"a": 4.914, "b": 7.838, "c": 9.495, "alpha": 69.05, "beta": 79.76, "gamma": 74.23}, "sites": [["N", "2i", 0.0412, 0.8127, 0.8503], ["H", "2i", 0.0746, 0.5218, 0.5915], ["H", "2i", 0.136, 0.7397, 0.3512], ["H", "2i", 0.2514, 0.5176, 0.1716], ["H", "2i", 0.2754, 0.3137, 0.0172], ["H", "2i", 0.3557, 0.9262, 0.7035], ["H", "2i", 0.3944, 0.1827, 0.5214], ["Mn", "1a", 0, 0, 0], ["C", "2i", 0.059, 0.607, 0.6619], ["C", "2i", 0.1216, 0.415, 0.2068], ["C", "2i", 0.1286, 0.3068, 0.1175], ["C", "2i", 0.2203, 0.8297, 0.7248], ["C", "2i", 0.2317, 0.7355, 0.623], ["C", "2i", 0.3385, 0.7696, 0.3529], ["C", "2i", 0.4111, 0.7751, 0.4806], ["C", "2i", 0.5027, 0.8167, 0.2027], ["O", "2i", 0.2487, 0.1601, 0.8092], ["O", "2i", 0.3783, 0.8282, 0.0924]], "relaxed_in": "r²SCAN+rVV10", "starting_structure": "a measured one from the Crystallography Open Database"}, "ground_state": {"method": "r²SCAN+rVV10", "program": "dft", "energy_above_hull_meV_per_atom": 219, "magnetic_order": "antiferromagnetic"}, "notes_on_the_results": {"notes": ["Every transition is moved up by 1.51 eV, which makes the least direct gap 2.68 eV, as in HSE06. The band gap in HSE06 is 2.66 eV, and without phonons nothing is absorbed between the two.", "The transition across r²SCAN+rVV10's least direct gap is weak: its Kane energy 2|p|²/m is 0.05 eV, as a mean over polarisations. The first transition at that point whose mean Kane energy is 1 eV or more lies 2.15 eV higher.", "Some polarisation reaches 1 per μm at 2.68 eV, and at 4.69 eV all of them do, a spread of 2.00 eV. The first polarisation lies at 24° from c and the last at 35° from b, 73° apart. In between, the strongest absorption falls back to 0.70 per μm, at 3.54 eV.", "Up to 10 eV, the mean ε₂, smoothed, has peaks of 1.1 at 3.1 eV, 5.5 at 4.9 eV, 2.2 at 7.0 eV and 2.5 at 8.1 eV.", "The mean index rises by 0.0934 from 656 to 486 nm, for an Abbe number of 9.9, which doesn't count, since the crystal absorbs at or near those wavelengths.", "Sunlight (AM1.5G) offers 4.4 mA/cm² above the band gap of 2.66 eV, of which a film 500 nm thick on a mirror, with no reflection at its front, absorbs 3.7. With only the radiative loss of a perfect absorber with that gap, a film's efficiency would be 8.0%. That is as uncertain as the absorption near the edge.", "The shift exceeds the gap that it corrects, so the strength of the absorption near the edge is uncertain. Where that absorption is strong, the index is uncertain too, even at long wavelengths. In a magnet one shift for all transitions is crude, and those within an ion's own shell, which colour many such crystals, are missing. Local fields would lower the index and the absorption most for light polarised perpendicular to its layers. In our tests on four layered semiconductors, that index less the one within the layers was 0.2 to 0.6 too high, so a large birefringence may be half the real one, and a small one many times too small or of the wrong sign.", "The remaining notes are on the crystal's structure and ground state.", "Its volume ends 5% smaller than in the measured structure from which it began. The calculation leaves out thermal and zero-point expansion."]}, "run_times": {"this_property": ["HSE06 single point with band energies (70 atoms, 12 k-points, bands at 6 k-points, spin-polarised): 72 s on 32 vCPUs (AMD EPYC).", "r²SCAN+rVV10 single point with independent-particle optics, 2 runs (70 atoms, 72 k-points, spin-polarised): 4.3 min (1 k-point for the optics, 93 empty bands) and 80 min (173 empty bands) on 16 vCPUs (AMD EPYC).", "Together these used 23 vCPU-hours."]}}